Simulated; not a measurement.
{"formula": "Ag2SnBi", "space_group": "P4/mmm", "property": "relaxed structure and formation energy", "method": {"name": "r²SCAN", "program": "our DFT code", "known_error": "On compounds other than oxides and halides in our tests, it missed measured formation enthalpies by 0.06 eV per atom and volumes by 1.6% on average. Its competing phases and elements may have used any of our builds. Put on one zero, their energies agreed within 0.13 meV per atom in nine of ten, but about one magnetic run in fifty ended in another state."}, "notes": ["A learned potential took the relaxation's first steps, and DFT finished it. No distortion of lower symmetry was looked for, except any that an order of spins or orbitals brings, so the crystal may be unstable against one.", "The values with spin–orbit coupling rest on a further run, with no atom moved. All the others leave it out. In our tests on six compounds, our DFT code and VASP differed by 0.01 eV per atom on average in the coupling's effect on the formation energy.", "The hull is built from a list of measured and predicted phases of these elements, in the same method. Most of those were relaxed by a learned potential and then loosely by DFT, which in a few left the potential's cell as it was.", "In our tests the cohesive energies of 22 transition metals missed by 0.4 eV per atom on average, and a compound carries its elements' errors in proportion.", "Without spin–orbit coupling, which lowers free atoms of Tl, Pb, Bi and Po, the cohesive energy is too high.", "The states at the Fermi level are averaged over about 0.1 eV.", "The formation energy is relative to fcc Ag, grey Sn and rhombohedral Bi.", "Our list of phases has no other structure of this formula, so none was compared.", "r²SCAN puts grey tin, the reference for Sn, about 0.1 eV per atom too far below white tin, the metal (against the real difference in Mehl et al., arXiv:2010.07168). So a metal's formation energy can be about 0.1 eV too high for each Sn atom, as our fit to measured intermetallics also finds, with a wide scatter. That changes its energy above the hull only where elemental Sn is a competing phase."], "values": {"formation_energy_eV_per_atom": 0.195, "energy_above_hull_meV_per_atom": 195, "cohesive_energy_eV_per_atom": 2.63, "band_gap_eV": 0.0, "states_at_fermi_level_per_eV_per_atom": 0.38, "unenhanced_sommerfeld_coefficient_mJ_per_K2_per_mol_of_atoms": 0.89, "density_g_per_cm3": 9.68, "volume_Å3_per_atom": 23.31, "magnetic_order": "none", "formation_energy_with_spin_orbit_eV_per_atom": 0.207, "band_gap_with_spin_orbit_eV": 0.0, "states_at_fermi_level_with_spin_orbit_per_eV_per_atom": 0.4, "dimensions_of_bonding": 3, "is_polar": false, "nearest_neighbours_Å": {"Ag–Ag": 2.94, "Ag–Sn": 3.06, "Ag–Bi": 3.22}, "neighbours": {"Ag": "2 Ag at 2.94 and 3.56 Å, 4 Sn at 3.06 Å and 4 Bi at 3.22 Å", "Sn": "8 Ag at 3.06 Å and 2 Bi at 3.25 Å", "Bi": "8 Ag at 3.22 Å and 2 Sn at 3.25 Å"}, "shortest_distances_of_other_pairs_Å": {"Sn–Sn": 3.79, "Bi–Bi": 3.79}, "lowest_mixture_of_other_formulas": [{"formula": "Ag", "share_of_atoms": 0.5}, {"formula": "Bi", "share_of_atoms": 0.25}, {"formula": "Sn", "share_of_atoms": 0.25}], "energy_above_that_mixture_meV_per_atom": 195}, "structure": {"cell": {"a": 3.788, "c": 6.498}, "sites": [["Ag", "2g", 0, 0, 0.2263], ["Sn", "1c", 0.5, 0.5, 0], ["Bi", "1d", 0.5, 0.5, 0.5]], "relaxed_in": "r²SCAN", "before_relaxation": {"source": "a calculated one from the Alexandria database", "space_group": "P4/mmm", "cell": {"a": 3.656, "c": 7.103}, "sites": [["Ag", "2g", 0, 0, 0.2286], ["Sn", "1c", 0.5, 0.5, 0], ["Bi", "1d", 0.5, 0.5, 0.5]]}}, "notes_on_the_results": {"notes": ["No lower state came from starting with parallel or opposed spins."]}, "run_times": {"relaxation_and_ground_state": ["The learned potential PET-MAD, first guess at the structure, which DFT may not use (4 atoms): 12 s on 4 vCPUs (AMD EPYC).", "Our DFT code, r²SCAN single point, 11 runs: from 5 s (4 atoms, 384 k-points, light settings) to 21 s (8 atoms, 192 k-points, spin-polarised, light settings) on 4 vCPUs (Intel Xeon), summing to 1.9 min.", "Our DFT code, r²SCAN relaxation (4 atoms, 392 k-points, 7 steps): 13 s on 4 vCPUs (Intel Xeon).", "Our DFT code, r²SCAN relaxation (4 atoms, 2,250 k-points, 5 steps): 9 s on 16 vCPUs (Intel Xeon).", "Our DFT code, r²SCAN single point with band energies (4 atoms, 486 k-points, bands at 209 k-points): 14 s on 4 vCPUs (Intel Xeon).", "Our DFT code, r²SCAN single point with density of states (4 atoms, 2,025 k-points): 20 s on 4 vCPUs (Intel Xeon).", "Our DFT code, r²SCAN+SOC single point with density of states (4 atoms, 2,025 k-points): 22 s on 16 vCPUs (Intel Xeon).", "Together these used 20 vCPU-minutes."]}}